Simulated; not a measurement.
{"formula": "Nb2VFe5B2", "space_group": "P4/mbm", "property": "magnetic moments under pressure", "method": {"name": "r²SCAN, from cells of slightly less and more volume with the shape and atoms relaxed, at 0 K", "program": "dft", "known_error": "In our tests of r²SCAN on three strongly magnetic metals, the net moment's fall with pressure was within 12% of the measured one in two of them, but three times too small in YFe₂, and in 29 crystals whose d ln m/d ln V was 1 or more, another meta-GGA found no magnetic order in half, and typically differed by a factor of two in the rest."}, "notes": ["The remaining notes are on the crystal's structure and ground state.", "r²SCAN puts the magnetic metals Cr, Fe and Co too low in energy beside many of their compounds, so one that has been made can seem unstable, most of all where that element is among its competing phases.", "r²SCAN can give a metal moments that are too large, or that the real one lacks, and can choose the wrong order."], "caution": "The crystal's structure or ground state is in some doubt; see the notes after the results.", "values": {"log_moment_slope_with_log_volume": 7.23, "hydrostatic_bulk_modulus_GPa": 174}, "structure": {"cell": {"a": 8.6, "c": 2.981}, "sites": [["Nb", "4g", 0.176, 0.676, 0], ["V", "2a", 0, 0, 0], ["Fe", "2c", 0, 0.5, 0.5], ["Fe", "8j", 0.0678, 0.2168, 0.5], ["B", "4g", 0.3802, 0.8802, 0]], "relaxed_in": "r²SCAN", "starting_structure": "a calculated one from the Alexandria database"}, "ground_state": {"method": "r²SCAN", "program": "dft", "energy_above_hull_meV_per_atom": 170, "magnetic_order": "ferrimagnetic", "kind_of_order_is_decided_in_this_method": false}, "notes_on_the_results": {"notes": ["With 2% less and more volume (steps of 0.02 in ln V), and the shape and atoms relaxed, in the same magnetic order, the pressure changes by +3.86 and −3.11 GPa, which is a bulk modulus of 174 GPa. Each 1% of volume changes a by 0.21% and c by 0.57%.", "The integral of the spin density's size, which is 0.79 μB per atom, changes by −13.89% when squeezed and by +15.01% when stretched, so d ln m/d ln V is 7.23. The net moment changes by −0.076 and +0.140 μB per formula unit.", "The remaining notes are on the crystal's structure and ground state.", "The magnetic order is undecided, since the lowest states are too close to rank with confidence."]}, "run_times": {"this_property": ["r²SCAN relaxation in a fixed cell, 7 runs (20 atoms, 384 k-points, spin-polarised): from 48 s to 94 s (both of those: 2 steps) on 16 vCPUs (Intel Xeon), summing to 9.1 min."]}}